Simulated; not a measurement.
{"formula": "C12H8CdCl2N2", "space_group": "C2/c", "property": "orbital make-up of the electronic states", "method": {"name": "r²SCAN+rVV10, with Löwdin's projections of the states", "program": "our DFT code", "known_error": "In our tests on 61 crystals, our DFT code and VASP agreed within 0.05 eV on a centre and 1 point on a share nine times in ten, but another choice of orbitals often changes a share by 10 to 60% of itself, and typically moves a centre by 0.1 eV, or by 0.3 for an early metal's d and 0.7 for a metal's p."}, "notes": ["Our DFT code projects the states on free atoms' orbitals, made orthogonal by Löwdin's method, and our own script averages over energy, so counts and shares are approximate.", "A shell's centre is the mean energy of the middle 80% of its filled states, over all its element's atoms, and its marks are the means around their 10% and 90% points. Its count includes its share of the bonds, so a formally empty shell has one too.", "What a shell has below the lowest energy that is counted, as in the 2s bands of N, O and F, is left out, so its count can be short.", "In our tests against measurement (in arXiv:1505.05245 and arXiv:2007.11150), r²SCAN put the d states of Zn and Cd 1.6 to 3.2 eV too high.", "Energies are from the valence-band top, and states are counted down to −12 eV, or −17 for Cd 4d. A shell may have gaps between its marks, so its centre is a mean and needn't be a level. Weight in a distant band can pull a mark far out, and the centre too.", "The shares of the highest filled and the lowest empty state are means over any states that are degenerate with them. Those within 0.3 eV can differ, since a flatter band nearby can outweigh that state.", "The rest of the states lies in shells that aren't named, such as most elements' outer s, or in no orbital, as between the atoms. Most metals' empty p shells aren't projected on, so their neighbours' counts and shares take in part of that weight.", "The remaining notes are on the crystal's structure and ground state.", "The gap in r²SCAN+rVV10 is typically 20 to 30% too narrow, by our tests."], "values": {"filled_shells": {"N 2p": {"electrons_per_atom": 3.6, "centre_eV": -4.06, "lower_mark_eV": -9.4, "upper_mark_eV": -0.6}, "H 1s": {"electrons_per_atom": 0.7, "centre_eV": -5.65, "lower_mark_eV": -9.9, "upper_mark_eV": -3.0}, "Cd 4d": {"electrons_per_atom": 10.0, "centre_eV": -6.32, "lower_mark_eV": -6.7, "upper_mark_eV": -5.4}, "C 2p": {"electrons_per_atom": 2.8, "centre_eV": -4.82, "lower_mark_eV": -9.7, "upper_mark_eV": -0.9}, "Cl 3p": {"electrons_per_atom": 5.7, "centre_eV": -1.21, "lower_mark_eV": -2.9, "upper_mark_eV": -0.4}}, "shares_within_0.3_eV_of_the_valence_band_top_percent": {"C 2p": 74, "N 2p": 12, "Cl 3p": 11, "Cd 4d": 1, "the rest": 1}, "shares_within_0.3_eV_of_the_conduction_band_bottom_percent": {"C 2p": 73, "N 2p": 23, "the rest": 4}, "shares_of_the_highest_filled_state_percent": {"C 2p": 94, "N 2p": 4, "Cl 3p": 1, "the rest": 1}, "shares_of_the_lowest_empty_state_percent": {"C 2p": 67, "N 2p": 28, "the rest": 5}}, "structure": {"cell": {"a": 16.267, "b": 10.485, "c": 7.168, "beta": 107.71}, "sites": [["N", "8f", 0.0763, 0.2447, 0.3992], ["H", "8f", 0.0705, 0.1919, 0.8765], ["H", "8f", 0.1746, 0.339, 0.5973], ["H", "8f", 0.1955, 0.0701, 0.0929], ["H", "8f", 0.2581, 0.1393, 0.7282], ["Cd", "4e", 0, 0.4276, 0.25], ["C", "8f", 0.0391, 0.1025, 0.8197], ["C", "8f", 0.0409, 0.132, 0.326], ["C", "8f", 0.081, 0.0142, 0.3953], ["C", "8f", 0.1507, 0.2456, 0.541], ["C", "8f", 0.1619, 0.0184, 0.5399], ["C", "8f", 0.1966, 0.1341, 0.6142], ["Cl", "8f", 0.1002, 0.4242, 0.0046]], "relaxed_in": "r²SCAN+rVV10", "starting_structure": "a measured one from the Crystallography Open Database"}, "ground_state": {"method": "r²SCAN+rVV10", "program": "our DFT code", "energy_above_hull_meV_per_atom": 185, "magnetic_order": "none"}, "run_times": {"this_property": ["Our DFT code, r²SCAN+rVV10 single point with density of states (50 atoms, 36 k-points, 392-point k-mesh for the density of states): 74 s on 16 vCPUs (AMD EPYC)."]}}